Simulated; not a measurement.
{"series": "Capture at the (+2/+1) level of Hf on a cation's site, in several hosts", "what_changes": "the host", "about": "These values are gathered from the members' own records, and the series may have further members that aren't given here. A pair of members is compared in the methods that have both. The methods disagree on it if two put it in opposite orders, each by more than any stated margin, and it's otherwise too close to tell if one is within that margin. Signs are counted likewise. A percentage is null where the mean size is within the margin. Agreement between methods doesn't show that they're right.", "quantities": [{"quantity": "the level above the valence band, in eV", "methods_and_checks": ["DFT, in supercells of 120 to 224 sites, with the screened hybrid HSE06, r²SCAN with 1/ε∞ of exact exchange (DD-r²SCAN), the middle-range hybrid HISS and plain r²SCAN. Each has its own band edges and its own curves, along the line between the two charges' minima. A small v is a vacancy. HSE06's levels passed their lab check, missing 55 measured ones, mostly in Si, Ge and GaN, by 0.13 eV on average (10% of the gap), while HISS's and r²SCAN's failed it. HSE06's differences within a host missed by 0.14 eV, nearly their own mean size, its only three in oxides were about 0.4 eV too shallow, and no gate oxide or silicon nitride was checked."], "members": [{"member": "Hf_Cd in zinc-blende CdTe", "HSE06": 1.21, "DD-r²SCAN": 1.3, "HISS": 1.27, "r²SCAN": 1.02}, {"member": "Hf_Mg in rock-salt MgO", "HSE06": 5.56, "DD-r²SCAN": 6.63, "HISS": 6.19, "r²SCAN": 4.79}], "agreement": {"margin": 0.03, "all methods": {"on_each_member's_sign": {"agree": 2, "disagree": 0}, "on_each_pair's_order": {"agree": 1, "disagree": 0}}, "DD-r²SCAN against HSE06": {"on_each_member's_sign": {"agree": 2, "disagree": 0}, "on_each_pair's_order": {"agree": 1, "disagree": 0}, "mean_difference": 0.58, "mean_absolute_difference_as_percent_of_the_mean_size": 17.1, "mean_absolute_difference_in_changes_between_members_as_percent_of_their_mean_size": 22.5}, "HISS against HSE06": {"on_each_member's_sign": {"agree": 2, "disagree": 0}, "on_each_pair's_order": {"agree": 1, "disagree": 0}, "mean_difference": 0.345, "mean_absolute_difference_as_percent_of_the_mean_size": 10.2, "mean_absolute_difference_in_changes_between_members_as_percent_of_their_mean_size": 13.1}, "r²SCAN against HSE06": {"on_each_member's_sign": {"agree": 2, "disagree": 0}, "on_each_pair's_order": {"agree": 1, "disagree": 0}, "mean_difference": -0.48, "mean_absolute_difference_as_percent_of_the_mean_size": 14.2, "mean_absolute_difference_in_changes_between_members_as_percent_of_their_mean_size": 13.3}}}, {"quantity": "the mean of the two charges' relaxation energies, in eV", "methods_and_checks": ["DFT, in supercells of 120 to 224 sites, with the screened hybrid HSE06, r²SCAN with 1/ε∞ of exact exchange (DD-r²SCAN), the middle-range hybrid HISS and plain r²SCAN. Each has its own band edges and its own curves, along the line between the two charges' minima. A small v is a vacancy. These missed their lab check: 20 in HSE06, mostly in GaN, were too large by 0.17 eV on average (53% of their mean), as an offset and not a factor, though changes within a host were good to 28%."], "members": [{"member": "Hf_Cd in zinc-blende CdTe", "HSE06": 0.22, "DD-r²SCAN": 0.24, "HISS": 0.26, "r²SCAN": 0.2}, {"member": "Hf_Mg in rock-salt MgO", "note": "HSE06's and r²SCAN's rest on an extended curve.", "HSE06": 1.3, "DD-r²SCAN": 1.37, "HISS": 1.36, "r²SCAN": 1.28}], "agreement": {"margin": 0.03, "all methods": {"on_each_member's_sign": {"agree": 2, "disagree": 0}, "on_each_pair's_order": {"agree": 1, "disagree": 0}}, "DD-r²SCAN against HSE06": {"on_each_member's_sign": {"agree": 2, "disagree": 0}, "on_each_pair's_order": {"agree": 1, "disagree": 0}, "mean_difference": 0.045, "mean_absolute_difference_as_percent_of_the_mean_size": 5.9, "mean_absolute_difference_in_changes_between_members_as_percent_of_their_mean_size": 4.6}, "HISS against HSE06": {"on_each_member's_sign": {"agree": 2, "disagree": 0}, "on_each_pair's_order": {"agree": 1, "disagree": 0}, "mean_difference": 0.05, "mean_absolute_difference_as_percent_of_the_mean_size": 6.6, "mean_absolute_difference_in_changes_between_members_as_percent_of_their_mean_size": 1.9}, "r²SCAN against HSE06": {"on_each_member's_sign": {"agree": 2, "disagree": 0}, "on_each_pair's_order": {"agree": 1, "disagree": 0}, "mean_difference": -0.02, "mean_absolute_difference_as_percent_of_the_mean_size": 2.6, "mean_absolute_difference_in_changes_between_members_as_percent_of_their_mean_size": 0.0}}}, {"quantity": "the classical barrier to capturing an electron, in eV, where the level is in the gap and the curves give one under 2.5", "methods_and_checks": ["DFT, in supercells of 120 to 224 sites, with the screened hybrid HSE06, r²SCAN with 1/ε∞ of exact exchange (DD-r²SCAN), the middle-range hybrid HISS and plain r²SCAN. Each has its own band edges and its own curves, along the line between the two charges' minima. A small v is a vacancy. These missed their lab check: half of 16 in HSE06 were 0.12 to 2.3 eV where the measured activation energy is under 0.09, so a high one doesn't show that the real capture is slow."], "members": [{"member": "Hf_Cd in zinc-blende CdTe", "note": "DD-r²SCAN's rests on an extended curve.", "HSE06": 0.01, "DD-r²SCAN": 0.07, "r²SCAN": 0.0}, {"member": "Hf_Mg in rock-salt MgO", "note": "HSE06's, DD-r²SCAN's, HISS's and r²SCAN's rest on an extended curve.", "HSE06": 0.02, "DD-r²SCAN": 0.07, "HISS": 0.01, "r²SCAN": 0.03}]}]}